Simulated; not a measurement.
{"defect": "interstitial H", "place": "7.0 Å into the Ge from interface 2, the lower (001) face of Ge under Al₂O₃", "stack": "Al₂O₃ on Ge(001)", "series": ["interstitial H in a stack of Al₂O₃ on Ge(001), by its depth at interface 2, the lower (001) face of Ge under Al₂O₃"], "model": "The clean cell has 242 atoms and is 11.4 × 11.4 Å in the plane. It repeats 17 Å of Ge and 13 Å of amorphous Al₂O₃, with no vacuum. The cell is a periodic stack of 17 Å of Ge(001), at its own r²SCAN lattice in the plane, and 13 Å of amorphous Al₂O₃, of about 3.1 g/cm³. The channel's two faces have 25 Ge–O and 4 Ge–H bonds, and 2 Ge–Ge between their own atoms. The film has just enough oxygen to close every shell. The learned potentials NEP89 and PET-MAD melted the film and cooled it over about 140 ps, with restraints that kept the faces' chosen bonds, the layers and a small dipole, and kept it from crystallising. It was chosen from several such quenches for a clean gap and a weak field in the channel, in r²SCAN. r²SCAN made and undid 12 defects in it, to let it settle, and relaxed its atoms and its period. A real interface has many local structures, and this is only one model. ", "method": "Plane-wave PAW DFT in our DFT code, with waves that fade out about a cutoff of 510 eV and end at 561, the one k-point (¼, ¼, ¼) and 0.01 eV of Gaussian smearing. The meta-GGA r²SCAN and the screened hybrid HSE06 each relaxed all the atoms, at a fixed lattice. The learned potential PET-MAD, which knows no charge, relaxed 64 starts near this site and proposed 28 forms. Rough neutral single points, and then the relaxed states' orbitals, suggested which charges could be stable with the Fermi level between about -0.3 and 1.1 eV on HSE06's scale below. No charge past ±4 was tried, nor past ±2 in a cell that differs from the clean one only by an O atom or an added H. r²SCAN relaxed the likeliest forms, and some that were built by rule, with the charge +1, 0 or −1. In each charge that it held, it also relaxed any new form among the lowest two that another learned potential found from those forms and 32 or more distortions. That search had two rounds, whose starts and forms are counted together, repeats included. The second had more and other distortions, and handed up to twice as many forms to r²SCAN. HSE06 relaxed the lowest of them and further starts, with the charge +1, 0 or −1. Each charge's lowest state was then solved again, in every functional, with a free spin and a search for lower electronic states. A charge counts only if it stays at the defect. Its periodic images are removed by this study's own solution of Komsa and Pasquarello's model, with a Gaussian charge and a fitted dipole between layers of calculated permittivity, lined up at the far atoms. As a check, HSE06 relaxed each state again in a cell of twice the area, without that search. A layer's band edges are calculated apart, in the same functional on a k-mesh, and lined up by the potential at its inner atoms. They are the bulk material's, and lack a thin layer's confinement, though a monolayer's are those of the lone sheet. A crystal's have r²SCAN's shift from spin–orbit coupling, which nothing else has, and a glass's lie in the tails of its bands. No energy has vibrations or temperature.", "known_errors": "Against 10 measured levels of dangling bonds at Si and SiC under SiO₂, HSE06 was 0.58 eV off on average (28% of the gap). That failed our check, as it did no better between like cases than predicting no change. On Si its +1/0 levels were on average 0.31 eV too low (28%), and its 0/−1 levels 0.13 eV too high (12%). On SiC those of a C adatom over a second-layer C, which may not be the measured centre, were 2.01 eV too high (62%). Against 46 measured levels of main-group defects in bulk crystals, placed in the middle of such stacks' channels, HSE06 gave a value for 43, and was 0.13 eV off on average (7% of the gap). That missed our marks, but beat predicting no change between like cases. Against 24 measured levels of transition metals placed likewise, HSE06 was 0.18 eV off on average (13% of the gap). That passed our check. Against 9 measured levels in insulators, which are less surely assigned, HSE06 gave a value for 7, and was 0.54 eV off on average (8% of the insulator's calculated gap), mostly too low. That missed our marks, but beat predicting no change between like cases. Against 36 measured valence offsets at insulators, HSE06 was 0.73 eV off on average (36% of their size), mostly too low. That missed our marks, but beat predicting no change between like cases. HSE06's isotropic hyperfine couplings were a median of 22% from 9 measured ones. That missed our marks, but beat predicting no change between like cases. This stack's HSE06 barrier for holes from Ge into amorphous Al₂O₃, as a mean over its interfaces, is 0.90 eV (28%) under one laboratory's measurement. A 4×4 k-mesh moved r²SCAN's formation energies of seven defects by up to 0.03 eV (about 1%) in a stack on Si that is 12 Å wide, and a Si vacancy's by 0.18 eV (about 5%) in one of 11 Å. The search for forms had one round unless the method says two, and it can miss a lower one, above all in a glass. After one round, a harder search put some charge over 0.1 eV lower in r²SCAN in 18 of 70 random defects, by 0.55 eV on average (19% of those formation energies) and up to 1.3. After two, a third round did so in 8 of 50 others, by 0.47 eV on average (23% of those formation energies) and up to 1.0. A state with fewer than two unpaired electrons had our DFT code's light search for lower electronic states, and its standard one lowered none of 180 such states. In 139 defects, VASP's r²SCAN levels on the same structures differed by 0.02 eV on average (0.8% of the first layer's HSE06 gap).", "conventions": "Edges, levels and orbitals count from each functional's own valence edge of Ge, where that layer comes nearest to the defect. A formation energy has the Fermi level there, and exchanges atoms with H₂ molecules. Atoms keep their numbers in the clean stack. The near atoms' places count from the defect's centre, with z across the layers. Each is at its periodic image nearest that, so a bond may cross the cell's edge. An IAO charge is an atom's charge in our DFT code's intrinsic atomic orbitals. A distortion includes any shift of whole layers against each other, which so small a cell can exaggerate.", "band_edges_eV": {"HSE06": {"Ge": {"valence": 0.0, "conduction": 0.67}, "amorphous Al₂O₃": {"valence": -2.25, "conduction": 3.18}}, "HISS": {"Ge": {"valence": 0.0, "conduction": 0.93}, "amorphous Al₂O₃": {"valence": -2.69, "conduction": 3.82}}, "TASK": {"Ge": {"valence": 0.0, "conduction": 0.73}, "amorphous Al₂O₃": {"valence": -1.77, "conduction": 4.34}}, "r²SCAN": {"Ge": {"valence": 0.0, "conduction": 0.26}, "amorphous Al₂O₃": {"valence": -1.65, "conduction": 2.73}}, "G₀W₀ from HSE06, in the bulk crystal, on HSE06's scale, with no like correction to the defect's levels": {"known_error": "G₀W₀'s edges aren't shown to be better than the hybrids'.", "Ge": {"valence": -0.51, "conduction": 0.27}}}, "lowest held charges as the Fermi level rises through the gap of Ge": {"HSE06": ["+1", "−1"], "HISS": ["+1", "−1"], "TASK": ["+1", "−1"], "r²SCAN": ["+1", "−1"]}, "charge_transition_levels": [{"charges": "+1/0", "against Ge": {"in the gap": ["HSE06", "HISS", "TASK"], "over the conduction edge": ["r²SCAN"]}, "in_HSE06": {"both_charges_can_be_the_lowest": false, "from the edges of Ge, eV": {"under_conduction": 0.11}, "from the edges of amorphous Al₂O₃, eV": {"over_valence": 2.81, "under_conduction": 2.63}, "at the fixed atoms of charge 0": {"vertical_level_eV": 0.48, "relaxation_energy_eV": 0.07}, "eV in a cell of twice the area": 0.68}}, {"charges": "+1/−1", "eV": {"HSE06": 0.32, "r²SCAN": 0.15}, "against Ge": {"in the gap": ["HSE06", "HISS", "TASK", "r²SCAN"]}, "in_HSE06": {"both_charges_can_be_the_lowest": true, "mass_weighted_distortion_angstrom_root_u": 9.7, "note": "The two charges differ in their bonds, so the distortion and any relaxation energy include that rebonding, which may have a barrier.", "from the edges of Ge, eV": {"over_valence": 0.32, "under_conduction": 0.35}, "from the edges of amorphous Al₂O₃, eV": {"over_valence": 2.57, "under_conduction": 2.87}, "eV in a cell of twice the area": 0.34}}, {"charges": "0/−1", "eV": {"HSE06": 0.08, "HISS": 0.34, "TASK": 0.11, "r²SCAN": -0.02}, "against Ge": {"in the gap": ["HSE06", "HISS", "TASK"], "under the valence edge": ["r²SCAN"]}, "in_HSE06": {"both_charges_can_be_the_lowest": false, "mass_weighted_distortion_angstrom_root_u": 9.9, "note": "The two charges differ in their bonds, so the distortion and any relaxation energy include that rebonding, which may have a barrier.", "from the edges of Ge, eV": {"over_valence": 0.08, "under_conduction": 0.58}, "from the edges of amorphous Al₂O₃, eV": {"over_valence": 2.34, "under_conduction": 3.1}, "eV in a cell of twice the area": 0.01}}], "charge_states": [{"charge": "+1", "formation_energy_eV": {"HSE06": 1.29, "HISS": 1.16, "r²SCAN": 1.41}, "in_HSE06": {"net_spin_moment_mu_B": 0, "atoms": [{"atom": "H243", "bonds_angstrom": {"Ge42": 1.651, "Ge33": 1.656}, "bond_angles_degrees": [165.3], "iao_charge": -0.1}, {"atom": "Ge33", "bonds_angstrom": {"H243": 1.656, "Ge26": 2.426, "Ge25": 2.447, "Ge41": 2.453}, "bond_angles_degrees": [94.8, 103.4, 105.5, 115.7, 115.8, 117.4], "iao_charge": 0.17, "iao_charge_in_the_clean_stack": 0.0}, {"atom": "Ge42", "bonds_angstrom": {"H243": 1.651, "Ge36": 2.431, "Ge51": 2.433, "Ge50": 2.453}, "bond_angles_degrees": [95.1, 99.2, 105.5, 116.2, 117.2, 117.8], "iao_charge": 0.18, "iao_charge_in_the_clean_stack": 0.0}], "new_bonds_angstrom": {"Ge33–H243": 1.66, "Ge42–H243": 1.65}, "broken_bonds_angstrom": {"Ge33–Ge42": 3.28}, "largest_move_of_a_host_atom_angstrom": {"within 5 Å": 0.42, "beyond": 0.07}, "included_correction_for_periodic_images_eV": 0.06, "near_atoms_angstrom": {"H243": [-0.07, 0.03, 0.07], "Ge42": [1.0, -0.95, 0.87], "Ge33": [-0.88, 0.94, -1.05], "Ge51": [-0.7, -2.19, 2.08], "Ge41": [-2.17, 2.21, 0.61], "Ge50": [2.26, 0.76, 2.09], "Ge36": [2.18, -2.16, -0.87], "Ge26": [0.83, 2.19, -2.23], "Ge25": [-2.09, -0.73, -2.37], "Ge57": [-2.05, -0.68, 3.44], "Ge58": [0.71, 2.11, 3.45], "Ge54": [-3.49, 0.73, 2.05], "Ge40": [-3.49, -2.07, -0.82], "Ge43": [-2.11, -3.54, 0.59], "Ge49": [-0.66, 3.58, 2.01], "Ge28": [0.68, -3.49, -2.33], "Ge45": [3.62, 2.18, 0.59]}}, "change of HSE06's formation energy in a cell of twice the area, eV": 0.02}, {"charge": "0", "formation_energy_eV": {"HSE06": 1.85, "HISS": 1.91, "r²SCAN": 1.73}, "in_HSE06": {"net_spin_moment_mu_B": 1, "atoms": [{"atom": "H243", "bonds_angstrom": {"Ge33": 1.643, "Ge42": 1.702}, "bond_angles_degrees": [173.3], "iao_charge": -0.07}, {"atom": "Ge33", "bonds_angstrom": {"H243": 1.643, "Ge41": 2.422, "Ge26": 2.423, "Ge25": 2.435}, "bond_angles_degrees": [100.4, 103.1, 104.0, 113.9, 115.1, 117.4], "iao_charge": 0.05, "iao_charge_in_the_clean_stack": 0.0}, {"atom": "Ge42", "bonds_angstrom": {"H243": 1.702, "Ge36": 2.399, "Ge51": 2.416, "Ge50": 2.428}, "bond_angles_degrees": [96.1, 99.2, 101.5, 116.7, 118.0, 118.3], "iao_charge": 0.02, "iao_charge_in_the_clean_stack": 0.0}], "new_bonds_angstrom": {"Ge33–H243": 1.64, "Ge42–H243": 1.7}, "broken_bonds_angstrom": {"Ge33–Ge42": 3.34}, "largest_move_of_a_host_atom_angstrom": {"within 5 Å": 0.49, "beyond": 0.09}, "hirshfeld_spins": {"Ge42": 0.23, "Ge33": 0.18}, "hyperfine_couplings_MHz": [{"atom": "Ge33", "isotope": "Ge-73", "isotropic": -105.0, "principal_values": [-126.9, -94.2, -93.7]}, {"atom": "Ge42", "isotope": "Ge-73", "isotropic": -73.6, "principal_values": [-102.6, -59.3, -59.1]}, {"atom": "H243", "isotope": "H-1", "isotropic": -56.6, "principal_values": [-72.9, -72.6, -24.2]}, {"atom": "Ge39", "isotope": "Ge-73", "isotropic": -46.9, "principal_values": [-48.6, -46.4, -45.8]}], "localised_orbitals": [{"eV": 0.51, "spin": "up", "filling": 1.0, "share_on_the_near_atoms": 0.56, "largest_shares": {"Ge42": 0.18, "Ge33": 0.13, "H243": 0.1, "Ge47": 0.03}}], "included_correction_for_periodic_images_eV": 0.0, "near_atoms_angstrom": {"H243": [0.0, 0.0, 0.0], "Ge33": [-0.9, 0.93, -1.01], "Ge42": [1.05, -0.99, 0.9], "Ge51": [-0.67, -2.2, 2.08], "Ge41": [-2.18, 2.21, 0.6], "Ge50": [2.27, 0.73, 2.1], "Ge36": [2.2, -2.18, -0.85], "Ge26": [0.78, 2.19, -2.23], "Ge25": [-2.1, -0.68, -2.38], "Ge57": [-2.04, -0.68, 3.42], "Ge58": [0.71, 2.1, 3.43], "Ge54": [-3.49, 0.74, 2.04], "Ge40": [-3.48, -2.06, -0.83], "Ge43": [-2.1, -3.52, 0.59], "Ge49": [-0.67, 3.58, 2.0], "Ge28": [0.68, -3.48, -2.31], "Ge45": [3.61, 2.17, 0.59]}}, "change of HSE06's formation energy in a cell of twice the area, eV": 0.14, "higher_forms_without_the_electronic_search": {"HSE06": [{"eV_higher": 0.2, "net_spin_moment_mu_B": 1, "new_bonds_angstrom": {"Ge37–H243": 1.69}}]}}, {"charge": "−1", "formation_energy_eV": {"HSE06": 1.93, "HISS": 2.25, "r²SCAN": 1.71}, "in_HSE06": {"net_spin_moment_mu_B": 0, "atoms": [{"atom": "H243", "bonds_angstrom": {"Ge37": 1.649}, "iao_charge": -0.17}, {"atom": "Ge30", "bonds_angstrom": {"Ge38": 2.5, "Ge22": 2.505, "Ge21": 2.518}, "bond_angles_degrees": [101.3, 103.4, 105.6], "iao_charge": -0.12, "iao_charge_in_the_clean_stack": 0.01}, {"atom": "Ge37", "bonds_angstrom": {"H243": 1.649, "Ge29": 2.418, "Ge46": 2.427, "Ge45": 2.431}, "bond_angles_degrees": [84.1, 84.2, 87.0, 118.1, 118.8, 120.9], "iao_charge": 0.06, "iao_charge_in_the_clean_stack": 0.0}], "new_bonds_angstrom": {"Ge37–H243": 1.65}, "broken_bonds_angstrom": {"Ge30–Ge37": 2.83}, "largest_move_of_a_host_atom_angstrom": {"within 5 Å": 0.64, "beyond": 0.11}, "included_correction_for_periodic_images_eV": 0.04, "near_atoms_angstrom": {"Ge42": [0.77, -0.71, 0.6], "Ge33": [-0.66, 0.71, -0.79], "Ge51": [-0.67, -2.11, 1.99], "Ge50": [2.16, 2.03], "Ge41": [-2.12, 2.16, 0.57], "Ge36": [2.1, -2.14, -0.88], "Ge26": [0.78, 2.13, -2.17], "Ge25": [-2.02, -0.66, -2.33], "H243": [3.75, -0.53, 0.59], "Ge57": [-2.05, -0.68, 3.43], "Ge58": [0.68, 2.11, 3.44], "Ge54": [-3.47, 0.76, 2.05], "Ge40": [-3.44, -2.06, -0.84], "Ge43": [-2.1, -3.53, 0.59], "Ge49": [-0.69, 3.58, 2.0], "Ge45": [3.53, 2.26, 0.64], "Ge29": [3.55, -0.73, -2.25], "Ge28": [0.67, -3.51, -2.32], "Ge37": [4.67, -0.43], "Ge46": [-4.82, -0.71, 0.66], "Ge38": [-3.59, 3.48, -0.88], "Ge22": [-3.48, 0.78, -3.66], "Ge30": [-5.11, 1.97, -2.17], "Ge21": [4.99, 3.56, -3.68]}}, "change of HSE06's formation energy in a cell of twice the area, eV": 0.07, "higher_forms_without_the_electronic_search": {"HSE06": [{"eV_higher": 0.08, "net_spin_moment_mu_B": 0, "new_bonds_angstrom": {"Ge36–H243": 1.66}, "broken_bonds_angstrom": {"Ge28–Ge36": 2.84}}], "r²SCAN": [{"eV_higher": 0.08, "net_spin_moment_mu_B": 0, "new_bonds_angstrom": {"Ge36–H243": 1.65}, "broken_bonds_angstrom": {"Ge28–Ge36": 2.82}}, {"eV_higher": 0.78, "net_spin_moment_mu_B": 0, "new_bonds_angstrom": {"Ge50–H243": 1.54}, "broken_bonds_angstrom": {"Ge42–Ge50": 3.92}}]}}], "agreement_of_the_functionals": {"formation_energies_of_one_sign": "3 of 3"}, "run_times": ["r²SCAN relaxation in our DFT code, 21 runs (242 to 243 atoms): 102 to 1,069 s each on 16 vCPUs (AMD EPYC, Intel Xeon).", "search of the defect's forms with the learned potential PET-MAD, 2 runs (243 atoms): 185 to 347 s each on 16 vCPUs (AMD EPYC).", "r²SCAN single point with a search for lower states in our DFT code, 4 runs (242 to 243 atoms): 150 to 330 s each on 16 vCPUs (AMD EPYC, Intel Xeon 6975P-C).", "r²SCAN rough single points on the proposed forms in our DFT code, 5 runs (243 atoms): 138 to 711 s each on 16 vCPUs (AMD EPYC, Intel Xeon).", "relaxations with a learned potential, and not DFT, 6 runs (243 atoms): 5 to 12 s each on one shared H100.", "r²SCAN relaxation in our DFT code, 2 runs (243 atoms): 13 to 16 s each on one H100.", "HSE06 relaxation in our DFT code (242 atoms): 231 s on 32 vCPUs (AMD EPYC).", "HSE06 single point with a search for lower states in our DFT code, 5 runs (242 to 243 atoms): 45 to 52 s each on one H100.", "HSE06 relaxation in our DFT code, 9 runs (243 to 485 atoms): 18 to 134 s each on one H100.", "HISS single point with a search for lower states in our DFT code, 3 runs (243 atoms): 60 to 82 s each on one H100.", "HISS single point with a search for lower states in our DFT code (242 atoms): 83 s on one H200.", "TASK single point with a search for lower states in our DFT code, 3 runs (243 atoms): 13 to 17 s each on one H100.", "TASK single point with a search for lower states in our DFT code (242 atoms): 160 s on 16 vCPUs (AMD EPYC)."]}